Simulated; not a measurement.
{"formula": "ZnP2O6", "space_group": "C2/c", "property": "surface energy and band edges", "of": {"face": "(0 1 0)", "termination": "2 O, with Zn at 1.12 Å beneath it as cut"}, "method": {"name": "r²SCAN on a slab, with HSE06 for the band edges that are marked so", "program": "dft", "known_error": "In our tests on ten faces, ionisation energies were on average 0.4 eV off in HSE06 and 0.8 in r²SCAN, and up to 1.1 and 1.7 too low (MgO), and seven faces' affinities 0.3 and 0.4 eV off on average, and up to 0.9 and 1.2; the surface energy is untested."}, "notes": ["The band edges are the crystal's own, and leave out the face's states in the gap.", "The cut parts a slightly buckled plane of atoms, and a face that ends in the whole plane can have very different values.", "The cut breaks 8.7 Zn–O (2.01 Å) bonds per nm², for the two new faces together.", "The slab is bare and stoichiometric. A learned potential (PET-OMat) chose its cut and starting positions, from which r²SCAN relaxed it, with its middle held. A reconstruction may have been missed.", "The remaining notes are on the crystal's structure and ground state.", "The gap in r²SCAN is typically 20 to 30% too narrow, by our tests."], "values": {"surface_energy_J_per_m2": 0.86, "ionisation_energy_eV": 10.16, "electron_affinity_eV": 4.44, "ionisation_energy_hse06_eV": 11.15, "electron_affinity_hse06_eV": 4.06, "gap_at_face_eV": 4.63, "filled_surface_states_above_valence_top_eV": 0.83, "empty_surface_states_below_conduction_bottom_eV": 0.26, "tensile_surface_stress_averaged_over_directions_N_per_m": 0.0, "outer_atoms_move_out_from_slab_middle_A": {"O": 0.14}}, "structure": {"cell": {"a": 9.752, "b": 8.874, "c": 4.982, "beta": 108.44}, "sites": [["Zn", "4e", 0, 0.117, 0.25], ["P", "8f", 0.2132, 0.4101, 0.241], ["O", "8f", 0.125, 0.0734, 0.6578], ["O", "8f", 0.148, 0.494, 0.4584], ["O", "8f", 0.1495, 0.2571, 0.191]], "relaxed_in": "r²SCAN", "starting_structure": "a measured one from the Crystallography Open Database", "slab": {"atoms": 90, "thickness_A": 22.2, "surface_cell": {"a": 4.98, "b": 9.44, "gamma": 101.6}}}, "ground_state": {"method": "r²SCAN", "program": "dft", "energy_above_hull_meV_per_atom": 0, "magnetic_order": "none"}, "run_times": {"this_property": ["The learned potential PET-OMat, first guess at the structure, which DFT may not use (18 atoms): 11 s on 4 vCPUs (AMD EPYC).", "The learned potential PET-OMat, screening and relaxations of candidate slabs, 3 runs (at most 128 atoms): from 1.9 min (1 face) to 6.3 min (13 faces) on 16 vCPUs, summing to 12 min.", "r²SCAN relaxation in a fixed cell, 10 runs (cell with vacuum): from 17 s (36 atoms, 12 k-points, 8 steps) to 65 s (90 atoms, 8 k-points, 7 steps) on 16 vCPUs (AMD EPYC), summing to 5.8 min.", "r²SCAN single point, 12 runs (cell with vacuum): from 12 s (36 atoms, 20 k-points) to 49 s (90 atoms, 15 k-points) on 16 vCPUs (AMD EPYC), summing to 4.5 min.", "r²SCAN single point, 6 runs: from 13 s (18 atoms, 80 k-points) to 34 s (54 atoms, 6 k-points, cell with vacuum) on 4 vCPUs (AMD EPYC), summing to 2.5 min.", "r²SCAN single point with band energies, 5 runs (cell with vacuum): from 56 s (54 atoms, 20 k-points, bands at 29 k-points) to 92 s (90 atoms, 15 k-points, bands at 22 k-points) on 16 vCPUs (AMD EPYC), summing to 5.5 min.", "r²SCAN single point with band energies, 2 runs (18 atoms, bands at 1 k-point): 8 s (30 k-points) and 9 s (45 k-points) on 4 vCPUs (AMD EPYC).", "HSE06 single point with band energies (18 atoms, 30 k-points, bands at 3 k-points): 19 s on 16 vCPUs (AMD EPYC).", "HSE06 single point, 5 runs (6 k-points, cell with vacuum): from 2.7 min (36 atoms) to 13 min (54 atoms) on 16 vCPUs (AMD EPYC), summing to 36 min.", "Together these used 17 vCPU-hours.", "These runs were for 5 cuts of its faces together."]}}